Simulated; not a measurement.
{"formula": "Ba2Au3Ga4Sb", "space_group": "P-4m2", "property": "orbital make-up of the electronic states", "method": {"name": "r²SCAN, with Löwdin's projections of the states", "program": "our DFT code", "known_error": "In our tests on 61 crystals, our DFT code and VASP agreed within 0.05 eV on a centre and 1 point on a share nine times in ten, but another choice of orbitals often changes a share by 10 to 60% of itself, and typically moves a centre by 0.1 eV, or by 0.3 for an early metal's d and 0.7 for a metal's p."}, "notes": ["Our DFT code projects the states on free atoms' orbitals, made orthogonal by Löwdin's method, and our own script averages over energy, so counts and shares are approximate.", "A shell's centre is the mean energy of the middle 80% of its filled states, over all its element's atoms, and its marks are the means around their 10% and 90% points. Its count includes its share of the bonds, so a formally empty shell has one too.", "Energies are from the Fermi level, and states are counted down to −12 eV, or −17 for Ba 5p, Ga 4s, Ga 4p, Sb 5s and Sb 5p. A shell may have gaps between its marks, so its centre is a mean and needn't be a level. Weight in a distant band can pull a mark far out, and the centre too.", "Densities of states are of both spins, and are converged to about 5%, except beside narrow peaks and in dips. Those at the Fermi level are averaged over about 0.1 eV, so beside a steep edge they take in its tail.", "The rest of the states lies in shells that aren't named, such as most elements' outer s, or in no orbital, as between the atoms. Most metals' empty p shells aren't projected on, so their neighbours' counts and shares take in part of that weight.", "The empty d shell of Ba is projected on for the shares, and not for the counts.", "The d shell of Ba is wide enough to take in part of the neighbours' states, so its weight at the Fermi level can be too high.", "These states are calculated without spin–orbit coupling, which would split Au 5d, Ba 5p and Sb 5p."], "structure": {"cell": {"a": 4.661, "c": 10.899}, "sites": [["Ba", "2g", 0, 0.5, 0.2564], ["Au", "1a", 0, 0, 0], ["Au", "2g", 0, 0.5, 0.6172], ["Ga", "1c", 0.5, 0.5, 0.5], ["Ga", "1d", 0, 0, 0.5], ["Ga", "2g", 0, 0.5, 0.8566], ["Sb", "1b", 0.5, 0.5, 0]], "relaxed_in": "r²SCAN", "starting_structure": "a calculated one from the Alexandria database"}, "values": {"filled_shells": {"Ba 5p": {"electrons_per_atom": 6.0, "centre_eV": -13.62, "lower_mark_eV": -13.8, "upper_mark_eV": -12.6}, "Au 5d": {"electrons_per_atom": 9.6, "centre_eV": -4.86, "lower_mark_eV": -5.9, "upper_mark_eV": -3.7}, "Ga 4s": {"electrons_per_atom": 1.5, "centre_eV": -5.99, "lower_mark_eV": -9.0, "upper_mark_eV": -1.6}, "Ga 4p": {"electrons_per_atom": 2.4, "centre_eV": -3.01, "lower_mark_eV": -8.3, "upper_mark_eV": -0.4}, "Sb 5s": {"electrons_per_atom": 1.6, "centre_eV": -9.51, "lower_mark_eV": -11.4, "upper_mark_eV": -3.4}, "Sb 5p": {"electrons_per_atom": 3.5, "centre_eV": -3.65, "lower_mark_eV": -7.6, "upper_mark_eV": -0.9}}, "states_at_the_fermi_level_per_eV_per_atom": 0.33, "mean_states_per_eV_per_atom_in_ranges_from_the_fermi_level": {"−1.5 to 0 eV": 0.42, "−0.3 to 0 eV": 0.41, "0 to 0.3 eV": 0.4, "0 to 1.5 eV": 0.33}, "shares_at_the_fermi_level_percent": {"Ga 4p": 46, "Ba 5d": 25, "Au 5d": 7, "Sb 5p": 7, "Ga 4s": 4, "Sb 5s": 1, "the rest": 10}, "states_at_the_fermi_level_per_eV_per_atom_of_its_element": {"Ba 5d": 0.42, "Au 5d": 0.076, "Ga 4s": 0.037, "Ga 4p": 0.39, "Sb 5s": 0.023, "Sb 5p": 0.23}}, "ground_state": {"method": "r²SCAN", "program": "our DFT code", "energy_above_hull_meV_per_atom": 67, "magnetic_order": "none"}, "notes_on_the_results": {"notes": ["Within 1.5 eV of the Fermi level the density of states, per eV and atom and averaged over about 0.1 eV, is highest (0.62) at −0.35 eV. It stays above half of that from −0.88 to +0.72 eV. Within 1.5 eV of the Fermi level it is lowest (0.23) at +0.95 eV."]}, "run_times": {"this_property": ["Our DFT code, r²SCAN single point with density of states, 2 runs (10 atoms, 256 k-points, 1,176-point k-mesh for the density of states): 67 to 73 s each on 16 vCPUs (Intel Xeon).", "Of these, the runs added for the analysis of the shells (methods run: r²SCAN) used 18 vCPU-minutes.", "Of these, the runs added for the analysis of the Fermi level (methods run: r²SCAN) used 19 vCPU-minutes.", "A calculation may also rest on runs that weren't added for it."]}}